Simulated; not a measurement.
{"formula": "La2Ni4Al3", "space_group": "Cmce", "property": "relaxed structure and formation energy", "method": {"name": "r²SCAN", "program": "dft", "known_error": "On alloys and other crystals with few anions or none in our tests, it missed measured formation enthalpies by 0.05 eV per atom and volumes by 1.5% on average. Its competing phases and elements may have used any of our builds. Put on one zero, their energies agreed within 0.13 meV per atom in nine of ten, but about one magnetic run in fifty ended in another state."}, "notes": ["A learned potential took the relaxation's first steps, and DFT finished it. No distortion of lower symmetry was looked for, except any that an order of spins or orbitals brings, so the crystal may be unstable against one.", "The hull is built from a list of measured and predicted phases of these elements, in the same method. Most of those were relaxed by a learned potential and then loosely by DFT, which in a few left the potential's cell as it was.", "In our tests the cohesive energies of 22 transition metals missed by 0.4 eV per atom on average, and a compound carries its elements' errors in proportion.", "The states at the Fermi level are averaged over about 0.1 eV.", "A label such as Ni1 counts that element's sites, in the structure's order.", "The formation energy is relative to double hcp La, ferromagnetic fcc Ni and fcc Al.", "Our list of phases has no other structure of this formula, so none was compared."], "structure": {"cell": {"a": 5.685, "b": 15.791, "c": 6.774}, "sites": [["La", "8f", 0, 0.1044, 0.424], ["Ni", "8e", 0.25, 0.4235, 0.25], ["Ni", "8f", 0, 0.1707, 0.0054], ["Al", "4a", 0, 0, 0], ["Al", "8e", 0.25, 0.2647, 0.25]], "relaxed_in": "r²SCAN", "before_relaxation": {"source": "a guess, made by putting other elements into a known structure and scaling its cell", "space_group": "Cmce", "cell": {"a": 5.558, "b": 15.477, "c": 7.104}, "sites": [["La", "8f", 0, 0.1049, 0.4138], ["Ni", "8e", 0.25, 0.4295, 0.25], ["Ni", "8f", 0, 0.172, 0.012], ["Al", "4a", 0, 0, 0], ["Al", "8e", 0.25, 0.2667, 0.25]]}}, "values": {"formation_energy_eV_per_atom": -0.459, "energy_above_hull_meV_per_atom": 92, "cohesive_energy_eV_per_atom": 4.6, "band_gap_eV": 0.0, "states_at_fermi_level_per_eV_per_atom": 0.73, "unenhanced_sommerfeld_coefficient_mJ_per_K2_per_mol_of_atoms": 1.73, "density_g_per_cm3": 6.48, "volume_Å3_per_atom": 16.89, "magnetic_order": "none", "dimensions_of_bonding": 3, "is_polar": false, "nearest_neighbours_Å": {"Ni–Al": 2.46, "La–Ni": 2.66}, "neighbours": {"La": "8 Ni (2 at 2.66 and 6 at 3.02 to 3.59 Å, the nearest two 65° apart), 7 Al at 3.13 to 3.34 Å and 3 La (1 at 3.45 and 2 at 3.69 Å)", "Ni1": "3 Al (1 at 2.51 and 2 at 2.52 Å), 4 La (2 at 2.66 and 2 at 3.40 Å) and 4 Ni (2 at 2.69 and 2 at 2.84 Å)", "Ni2": "5 Al (2 at 2.46, 2 at 2.64 and 1 at 2.70 Å), 2 Ni at 2.69 Å and 3 La (1 at 3.02 and 2 at 3.07 Å)", "Al1": "6 Ni (4 at 2.52 and 2 at 2.70 Å) and 6 La (2 at 3.31 and 4 at 3.33 Å) [icosahedron]", "Al2": "5 Ni (2 at 2.46, 1 at 2.51 and 2 at 2.64 Å), 2 Al at 2.84 Å and 4 La (2 at 3.13 and 2 at 3.34 Å)"}, "lowest_mixture_of_other_formulas": [{"formula": "LaNi2Al", "space_group": "R-3m", "share_of_atoms": 0.667, "formation_energy_eV_per_atom": -0.5, "structure_is_from": "Alexandria"}, {"formula": "LaNi2Al3", "space_group": "Cmcm", "share_of_atoms": 0.333, "formation_energy_eV_per_atom": -0.654, "structure_is_from": "the Materials Project"}], "energy_above_that_mixture_meV_per_atom": 92}, "notes_on_the_results": {"notes": ["No lower state came from starting with parallel or opposed spins."]}, "run_times": {"relaxation_and_ground_state": ["The learned potential PET-OMat, first guess at the structure, which DFT may not use (18 atoms): 10 s on 4 vCPUs (AMD EPYC).", "r²SCAN single point, 3 runs (18 atoms): from 10 s (120 k-points, light settings) to 30 s (36 k-points, spin-polarised) on 4 vCPUs (AMD EPYC), summing to 53 s.", "r²SCAN single point, 9 runs: from 7 s (18 atoms, 120 k-points, spin-polarised, light settings) to 51 s (36 atoms, 60 k-points, spin-polarised, light settings) on 16 vCPUs, summing to 3.9 min.", "r²SCAN relaxation (18 atoms, 144 k-points, 4 steps): 48 s on 16 vCPUs (Intel Xeon).", "r²SCAN single point with band energies (18 atoms, 160 k-points, bands at 152 k-points): 37 s on 16 vCPUs (Intel Xeon).", "Together these used 89 vCPU-minutes."]}}